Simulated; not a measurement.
{"formula": "CaPd4AlSn2", "space_group": "R-3m", "property": "optical response and colour of a metal", "method": {"name": "r²SCAN", "program": "dft", "known_error": "In our tests on 21 metals, its reflectance near 633 nm missed the measured one by 4 percentage points in the median, but by 19 to 28 in copper, TiN and AuAl₂, and in an earlier test by 38 in VN."}, "notes": ["The spectrum is that of independent particles, without local fields or spin–orbit coupling. The free electrons' damping isn't calculated, but taken as 0.1 eV. The transitions between bands are smeared by 0.1 eV, and their lifetimes, which would smooth peaks and dips, are left out.", "A reflectance is a flat surface's at normal incidence, and the colour is that of its mirror reflection in daylight. They and ε are means over polarisations. The film is free-standing and has that mean ε, and the sunlight is AM1.5G. The sphere is far smaller than the wavelength, and a value for a range is a mean over photon energy.", "The lowest plasmon is taken as the first energy at which ε₁ rises through zero with an ε₂ under 2, or under 5 if that zero is sharp. The strongest peak of energy loss can lie far higher. Over 8 eV ε₁ often grazes zero, so the plasmon can be many eV wide, and another zero could have counted. Its energy hasn't been tested against measurement."], "structure": {"cell": {"a": 4.518, "c": 25.412}, "sites": [["Ca", "3a", 0, 0, 0], ["Pd", "6c", 0, 0, 0.1377], ["Pd", "6c", 0, 0, 0.4037], ["Al", "3b", 0, 0, 0.5], ["Sn", "6c", 0, 0, 0.2474]], "relaxed_in": "r²SCAN", "starting_structure": "a calculated one from the Alexandria database"}, "values": {"unscreened_plasma_energy_of_free_electrons_eV": 6.12, "least_unscreened_plasma_energy_over_polarisations_eV": 4.92, "polarisation_of_plasmon_and_onset": "across c", "lowest_plasmon_eV": 12.28, "interband_onset_eV": null, "reflectance_percent": {"450 nm": 41, "550 nm": 54, "633 nm": 66, "650 nm": 66}, "permittivity_at_633_nm": {"ε1": -7.0, "ε2": 12}, "interband_ε2": {"0.5 eV": 39, "0.75 eV": 22, "1 eV": 17, "1.25 eV": 13, "1.5 eV": 11, "2 eV": 11, "3 eV": 6.8, "5 eV": 6.1}, "plasmonic_quality_−ε1/ε2_at_633_nm": 0.6, "colour_CIELAB": {"L*": 79, "a*": 6, "b*": 15, "C*": 16}, "sunlight_absorbed_by_an_opaque_piece_percent": 34, "daylight_through_a_10_nm_film_percent": 42, "width_of_hyperbolic_range_eV": 0.0, "absorption_of_a_small_sphere_in_water_um2_per_um3": {"400 to 700 nm": 30, "700 to 1350 nm": 5.2}, "mean_interband_ε2_from_800_to_2500_nm": 18}, "ground_state": {"method": "r²SCAN", "program": "dft", "energy_above_hull_meV_per_atom": 66, "magnetic_order": "none"}, "notes_on_the_results": {"notes": ["The free electrons' plasma energy is 6.12 eV (6.6 across c and 4.9 along c). The plasmon is given for light polarised across c, where the crystal conducts best. That polarisation's ε₁ first rises through zero at 2.69 eV, but with an ε₂ of 6.4 that is too damped to count as a plasmon. The lowest zero that is sharp, or has little loss, is the plasmon at 12.28 eV.", "Up to 8 eV, the mean ε₂ of the transitions between bands has local peaks of 6.6 at 4.8 eV and 6.2 at 7.5 eV. For light polarised across c, the ε₂ of the transitions between bands is already over 1 at 0.3 eV, the lowest energy that is looked at, so no onset is given. A clear window, in which it stays under 1 just above the plasmon, is looked for only where the plasmon lies under 5 eV.", "At 633 nm, by axis, ε is −8.9 + 6.9i across c and −3.4 + 21i along c. Depending on the polarisation, it reflects 70% across c and 58% along c, a contrast of 12 points.", "Between 0.5 and 5 eV, a small sphere of it in water absorbs with its most prominent peak at 4.25 eV, where its cross-section for each volume is 64 μm² per μm³ and ε is −1.6 + 5.8i for the polarisation that absorbs most. The sphere's plasmon needs ε₁ near −3.5 and a small ε₂.", "From 4.78 eV to 5.98 eV, ε₁ is negative for one polarisation and positive for another, and that is the widest of several such stretches. But to count as hyperbolic it has to be larger in size than ε₂ in both, and no such range is 0.05 eV wide. Within that stretch it comes nearest at 5.76 eV, where ε is −0.56 + 4.8i across c and 0.85 + 5.2i along c."]}, "run_times": {"this_property": ["r²SCAN single point with independent-particle optics (8 atoms, 400 k-points, 127 bands, k·p interpolation between the k-points): 2.5 min on 4 vCPUs (AMD EPYC)."]}}